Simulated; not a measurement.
{"formula": "Ba4PbCl10", "space_group": "R-3m", "property": "relaxed structure and formation energy", "method": {"name": "r²SCAN+rVV10", "program": "dft"}, "notes": ["A learned potential took the relaxation's first steps, and DFT finished it. No distortion of lower symmetry was looked for, except any that an order of spins or orbitals brings, so the crystal may be unstable against one.", "The values with spin–orbit coupling rest on a further run, with no atom moved. All the others leave it out. In our tests on four compounds of Pb, formation energies lay 0.12 eV per atom below measured enthalpies on average without the coupling, and 0.03 below with it.", "The hull is built from a list of measured and predicted phases of these elements, in the same method. Most of those were relaxed by a learned potential and then loosely by DFT, which in a few left the potential's cell as it was.", "Without spin–orbit coupling, which lowers free atoms of Tl, Pb, Bi and Po, the cohesive energy is too high.", "A label such as Ba1 counts that element's sites, in the structure's order.", "The formation energy is relative to bcc Ba, fcc Pb and Cl₂ molecules.", "Without spin–orbit coupling, the gap in r²SCAN+rVV10 of a halide of Tl or Pb is typically about 10% too narrow.", "With spin–orbit coupling a gap in r²SCAN+rVV10 is usually too narrow, so it needn't be nearer the real one than the gap without."], "values": {"formation_energy_eV_per_atom": -2.694, "energy_above_hull_meV_per_atom": 22, "cohesive_energy_eV_per_atom": 4.37, "band_gap_eV": 4.86, "gap_is_direct": false, "least_direct_gap_eV": 4.94, "density_g_per_cm3": 3.92, "volume_Å3_per_atom": 31.4, "magnetic_order": "none", "formation_energy_with_spin_orbit_eV_per_atom": -2.672, "band_gap_with_spin_orbit_eV": 3.86, "least_direct_gap_with_spin_orbit_eV": 4.1, "dimensions_of_bonding": 3, "is_polar": false, "nearest_neighbours_Å": {"Pb–Cl": 2.96, "Ba–Cl": 3.14}, "neighbours": {"Ba1 and Ba2": "8 Cl at 3.14 to 3.17 Å [BaCl₈ cube]", "Pb": "8 Cl (2 at 2.96 and 6 at 3.08 Å) [PbCl₈ cube]", "Cl1": "1 Pb at 2.96 Å and 3 Ba at 3.14 Å", "Cl2, Cl3 and Cl5": "4 Ba at 3.14 to 3.17 Å", "Cl4": "3 Pb at 3.08 Å and 1 Ba at 3.14 Å"}, "lowest_mixture_of_other_formulas": [{"formula": "BaCl2", "space_group": "Pnma", "share_of_atoms": 0.8, "formation_energy_eV_per_atom": -3.03, "structure_is_from": "the Materials Project"}, {"formula": "PbCl2", "space_group": "Pnma", "share_of_atoms": 0.2, "formation_energy_eV_per_atom": -1.464, "structure_is_from": "the Materials Project"}], "energy_above_that_mixture_meV_per_atom": 22}, "structure": {"cell": {"a": 5.117, "c": 62.314}, "sites": [["Ba", "6c", 0, 0, 0.2007], ["Ba", "6c", 0, 0, 0.3978], ["Pb", "3a", 0, 0, 0], ["Cl", "6c", 0, 0, 0.0474], ["Cl", "6c", 0, 0, 0.1499], ["Cl", "6c", 0, 0, 0.2516], ["Cl", "6c", 0, 0, 0.3474], ["Cl", "6c", 0, 0, 0.4487]], "relaxed_in": "r²SCAN+rVV10", "before_relaxation": {"source": "a calculated one, made by putting other elements into a structure from the Materials Project or the Crystallography Open Database and relaxing it with the learned potential PET-OMat", "space_group": "R-3m", "cell": {"a": 5.197, "c": 63.454}, "sites": [["Ba", "6c", 0, 0, 0.2008], ["Ba", "6c", 0, 0, 0.3977], ["Pb", "3a", 0, 0, 0], ["Cl", "6c", 0, 0, 0.0473], ["Cl", "6c", 0, 0, 0.1499], ["Cl", "6c", 0, 0, 0.2516], ["Cl", "6c", 0, 0, 0.3475], ["Cl", "6c", 0, 0, 0.4486]]}}, "notes_on_the_results": {"notes": ["Through its 8 Cl, Ba1 shares edges with 12 Ba. Through its 8 Cl, Ba2 shares edges with 9 Ba and 3 Pb. Through its 8 Cl, Pb shares edges with 6 Ba and 6 Pb.", "Another structure of this formula, one from Alexandria in space group I4/m, lies 1 meV per atom above the crystal, which counts as a tie, and has nearly the same volume.", "No moments survive from a start with parallel spins.", "The band gap is indirect, from the zone-boundary point k = (0.5, 0, 0.5) to a point near k = (0.25, 0, 0.5). The least direct gap lies at a point near k = (0.42, 0, 1.17). Here k is in the reciprocal axes of the conventional cell."], "on_the_method": {"known_error": "On compounds with a large volume per atom in our tests, it missed measured formation enthalpies by 0.06 eV per atom and volumes by 1.7% on average. Its competing phases and elements may have used any of our builds. Put on one zero, their energies agreed within 0.13 meV per atom in nine of ten, but about one magnetic run in fifty ended in another state."}}, "run_times": {"relaxation_and_ground_state": ["r²SCAN+rVV10 single point, 2 runs (15 atoms): 12 s (16 k-points) and 26 s (25 k-points, spin-polarised) on 4 vCPUs (Intel Xeon).", "r²SCAN+rVV10 relaxation, 2 runs (15 atoms): 8 s (25 k-points, 5 steps) and 10 s (100 k-points, 2 steps) on 16 vCPUs (Intel Xeon).", "r²SCAN+rVV10 single point with band energies, 2 runs (15 atoms, 25 k-points): 6 s (bands at 21 k-points) and 10 s (bands at 27 k-points) on 16 vCPUs.", "r²SCAN+rVV10+SOC single point with band energies, 2 runs (15 atoms, 16 k-points): 7 s (bands at 13 k-points) and 54 s (with a search for the band edges over many further k-points) on 16 vCPUs.", "Together these used 28 vCPU-minutes."]}}